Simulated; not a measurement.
{"formula": "Na2Sn(CO3)(SO4)", "space_group": "P2_1/m", "property": "electric field gradients and quadrupole couplings", "method": {"name": "r²SCAN", "program": "dft", "known_error": "In our tests on 74 crystals, 83 quadrupole couplings of various elements lay typically 10% from the measured ones, and within 25% four times in five, though small ones can be far off."}, "notes": ["The gradients are for atoms at rest. Vzz is the tensor's principal value of largest size. A coupling is the size of eQVzz/h, for the isotope's tabulated quadrupole moment Q (Stone, IAEA, INDC(NDS)-0833, 2021). A site's number counts its element's sites in the structure's order.", "Spin–orbit coupling is left out, which can move the gradients at and beside Sn. In our tests it moved some heavy elements' by next to nothing, and Bi's in Bi₂Se₃ by over half.", "The remaining notes are on the crystal's structure and ground state.", "The gap in r²SCAN is typically 20 to 30% too narrow, by our tests."], "caution": "Some of these results are doubtful; see the notes after them.", "structure": {"cell": {"a": 5.422, "b": 6.932, "c": 9.416, "beta": 91.43}, "sites": [["Na", "4f", 0.2694, 0.0077, 0.1975], ["Sn", "2e", 0.2033, 0.25, 0.6137], ["C", "2e", 0.224, 0.25, 0.899], ["S", "2e", 0.7653, 0.25, 0.3764], ["O", "2e", 0.0196, 0.25, 0.8205], ["O", "2e", 0.222, 0.25, 0.0311], ["O", "2e", 0.4272, 0.25, 0.8265], ["O", "2e", 0.5128, 0.25, 0.3173], ["O", "2e", 0.7641, 0.25, 0.5352], ["O", "4f", 0.0972, 0.5776, 0.6727]], "relaxed_in": "r²SCAN", "starting_structure": "a calculated one from the Materials Project"}, "values": {"sites": {"Na": {"Vzz_1e21_V_per_m2": 0.77, "asymmetry": 0.84, "Vzz_axis": "along c", "isotope": "23Na", "quadrupole_coupling_size_MHz": 1.93, "highest_NQR_line_MHz": 1.07}, "Sn": {"Vzz_1e21_V_per_m2": -22.5, "asymmetry": 0.25}, "C": {"Vzz_1e21_V_per_m2": 3.01, "asymmetry": 0.42}, "S": {"Vzz_1e21_V_per_m2": -1.32, "asymmetry": 0.01, "isotope": "33S", "quadrupole_coupling_size_MHz": 2.22, "highest_NQR_line_MHz": 1.11}, "O1": {"Vzz_1e21_V_per_m2": 12.0, "asymmetry": 0.19, "isotope": "17O", "quadrupole_coupling_size_MHz": 7.45, "highest_NQR_line_MHz": 2.22}, "O2": {"Vzz_1e21_V_per_m2": -13.4, "asymmetry": 0.67, "isotope": "17O", "quadrupole_coupling_size_MHz": 8.28, "highest_NQR_line_MHz": 2.32}, "O3": {"Vzz_1e21_V_per_m2": 11.7, "asymmetry": 0.54, "isotope": "17O", "quadrupole_coupling_size_MHz": 7.21, "highest_NQR_line_MHz": 2.06}, "O4": {"Vzz_1e21_V_per_m2": 13.2, "asymmetry": 0.11, "isotope": "17O", "quadrupole_coupling_size_MHz": 8.18, "highest_NQR_line_MHz": 2.45}, "O5": {"Vzz_1e21_V_per_m2": 13.4, "asymmetry": 0.21, "isotope": "17O", "quadrupole_coupling_size_MHz": 8.28, "highest_NQR_line_MHz": 2.46}, "O6": {"Vzz_1e21_V_per_m2": 13.4, "asymmetry": 0.24, "isotope": "17O", "quadrupole_coupling_size_MHz": 8.32, "highest_NQR_line_MHz": 2.47}}}, "ground_state": {"method": "r²SCAN", "program": "dft", "energy_above_hull_meV_per_atom": 88, "magnetic_order": "none"}, "notes_on_the_results": {"notes": ["Where the asymmetry is near 1, Vzz's sign and axis say little."]}, "run_times": {"this_property": ["r²SCAN single point with electric field gradients (24 atoms, 120 k-points): 7 s on 16 vCPUs (AMD EPYC)."]}}